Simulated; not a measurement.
{"formula": "Tl4OBr2", "space_group": "P2_1/m", "property": "Bader charges", "method": {"name": "r²SCAN+rVV10, with Bader's analysis of the density", "program": "our DFT code", "known_error": "In our tests on over 100 crystals, our DFT code's and VASP's mean charges of an element differed by 0.01 e in the median, and by about 0.3 e at most, in perchlorates, where our DFT code's match a calculation with all the electrons."}, "notes": ["A Bader charge is not an oxidation state: in a salt it's usually smaller, and in an alloy it also counts how the atoms share the space.", "Our own script averages the atoms' charges, and gives any maximum of the density on a bond between two like atoms of a non-metal or metalloid to those atoms.", "The values leave out spin–orbit coupling.", "The remaining notes are on the crystal's structure and ground state.", "The gap in r²SCAN+rVV10 is typically 20 to 30% too narrow, by our tests.", "With spin–orbit coupling a gap in r²SCAN+rVV10 is usually too narrow, so it needn't be nearer the real one than the gap without."], "caution": "The crystal's structure or ground state is in some doubt; see the notes after the results.", "values": {"mean_charges_e": {"Tl": 0.63, "O": -1.17, "Br": -0.68}, "mean_basin_volumes_Å3": {"Tl": 30.4, "O": 15.0, "Br": 35.1}}, "structure": {"cell": {"a": 6.526, "b": 6.851, "c": 10.238, "beta": 115.25}, "sites": [["Tl", "2e", 0.1673, 0.25, 0.4574], ["Tl", "2e", 0.1475, 0.25, 0.8433], ["Tl", "4f", 0.3759, 0.0017, 0.2082], ["O", "2e", 0.3543, 0.25, 0.7121], ["Br", "2e", 0.6996, 0.25, 0.0941], ["Br", "2e", 0.7121, 0.25, 0.5121]], "relaxed_in": "r²SCAN+rVV10", "starting_structure": "a calculated one from the Alexandria database"}, "ground_state": {"method": "r²SCAN+rVV10", "program": "our DFT code", "energy_above_hull_meV_per_atom": 13, "magnetic_order": "none"}, "notes_on_the_results": {"notes": ["The remaining notes are on the crystal's structure and ground state.", "The crystal's relaxation moved far from the starting structure."]}, "run_times": {"this_property": ["Our DFT code, r²SCAN+rVV10 single point with Bader charges (14 atoms, 90 k-points): 16 s on 16 vCPUs (Intel Xeon)."]}}